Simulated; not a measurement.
{"formula": "WFe4Pt5", "space_group": "P4/mmm", "property": "magnetocrystalline anisotropy and orbital moments", "method": {"name": "r²SCAN with spin–orbit coupling, in the projected form, by second variation, summed by tetrahedra", "program": "dft", "known_error": "On 20 ferromagnetic metals in our tests, given their measured structures and orders, it had the measured easy direction for 16 and the anisotropy constant within a factor of two for 10, but another order can reverse its sign. r²SCAN has no unique form for spins that can tilt. On 60 random magnets with small cells, in the DFT code but with smearing, older PAW data and coarser k-meshes, the spin–orbit part in its multicollinear form, which we trust less, differed from the projected form's by a median of 21%, and had the other sign for 6. In the projected form, second variation came within 10% of self-consistent runs for 56 of the 58 of those that had both."}, "notes": ["These values belong to the calculated collinear order, which may well not be the real one, and another order would have others.", "In the calculated order, spins are parallel out to 7.74 Å, and opposed in all of the Fe1–Fe1 pairs at 7.83 Å and in none of the Fe1–Fe2 pairs at 7.93 Å. An element's sites are numbered as they come in the structure. The real crystal's pattern can be another.", "With so heavy an element, second variation can be a third off a self-consistent result.", "The anisotropy is for 0 K, and includes the dipolar energy. We haven't tested the orbital moments against measurements.", "The remaining notes are on the crystal's structure and ground state.", "r²SCAN puts the magnetic metals Cr, Fe and Co too low in energy beside many of their compounds, so one that has been made can seem unstable, most of all where that element is among its competing phases.", "r²SCAN can give a metal moments that are too large, or that the real one lacks, and can choose the wrong order."], "caution": "The crystal's structure or ground state is in some doubt; see the notes after the results.", "structure": {"cell": {"a": 2.735, "c": 18.991}, "sites": [["W", "1a", 0, 0, 0], ["Fe", "2g", 0, 0, 0.2063], ["Fe", "2g", 0, 0, 0.402], ["Pt", "1d", 0.5, 0.5, 0.5], ["Pt", "2h", 0.5, 0.5, 0.1045], ["Pt", "2h", 0.5, 0.5, 0.304]], "relaxed_in": "r²SCAN", "starting_structure": "a calculated one from the Alexandria database"}, "values": {"anisotropy_constant_MJ_per_m3": 8.39, "anisotropy_energy_meV_per_magnetic_atom": 1.9, "easy_axis": "c", "direction_is_clear_of_the_k_point_error": true, "orbital_moments_μB": {"spins along c": {"Fe1": 0.067, "Fe2": 0.067, "Pt1": 0.075, "Pt2": 0.033, "Pt3": 0.075}, "spins along a": {"Fe1": 0.068, "Fe2": 0.071, "Pt1": 0.086, "Pt2": 0.035, "Pt3": 0.083}}}, "ground_state": {"method": "r²SCAN", "program": "dft", "energy_above_hull_meV_per_atom": 11, "magnetic_order": "antiferromagnetic", "kind_of_order_is_decided_in_this_method": false}, "notes_on_the_results": {"notes": ["Spin–orbit coupling is added to the collinear state by second variation. In r²SCAN the spin moments within atomic spheres are Fe1 ±3.29, Fe2 ±3.30, Pt1 ±0.42, Pt2 ±0.21, Pt3 ±0.41 μB. The magnetic atoms are taken to be those of Fe1 and Fe2.", "The easy axis is c. Spins at right angles to it, along a, cost 1.86 meV per magnetic atom more, so K = 8.39 MJ/m³, to within about 0.21 from the k-points and how they are summed.", "In meV per magnetic atom, the energy along a less that along c is made of +2.00 from spin–orbit coupling in second variation with smearing, +0.05 from removing the smearing and −0.19 from the dipolar fields between the atoms (without a sample's shape). Half the change in each element's spin–orbit energy is W +0.12, Fe −0.38, Pt +2.07. That splits what two elements cause together equally between them, and would add up to the first part if second order were exact.", "Orbital moments are means over a site's atoms, projected on orthogonalised (Löwdin) atomic orbitals, in second variation, and positive where parallel to the atom's spin.", "The dipolar part is summed over the spin density of the run without spin–orbit coupling. It leaves out each atom's field on itself, taking an atom to be all the points that lie nearest to it.", "In its projected form, r²SCAN sees the spin density only along the direction that is being tested, so a tilt of the spins away from that direction has no exchange field.", "The finest k-mesh has 1,568 points. The directions' energies are summed on it by tetrahedra, which have no smearing but converge more slowly with the k-mesh. The density, the spin and orbital moments and the elements' shares have a Gaussian smearing of 0.1 eV. The PAW data and the cutoff, of 627 eV, are the defaults of the DFT code.", "The remaining notes are on the crystal's structure and ground state.", "The magnetic order is undecided, since the lowest states are too close to rank with confidence."]}, "run_times": {"this_property": ["r²SCAN single point (20 atoms, 196 k-points, spin-polarised): 66 s on 8 vCPUs (Intel Xeon).", "NumPy and SciPy, dipolar sum over the spin density: 12 s on 8 vCPUs (Intel Xeon).", "r²SCAN single point with force-theorem magnetic anisotropy, continued from the converged state, 2 runs (20 atoms, 196 k-points, spin-polarised): 4.1 min and 12 min (1,568-point k-mesh for the non-self-consistent bands) on 8 vCPUs (Intel Xeon).", "Together these used 2.4 vCPU-hours."]}}